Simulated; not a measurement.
{"material": "Pd(111) on Ti-ended TiB₂(0001) (aluminium diboride structure)", "family": "metal films on ceramics with which they would react", "design": {"metal": "Pd(111)", "substrate": "TiB2(0001):Ti"}, "interface": "Pd(111) on Ti-ended TiB₂(0001) (aluminium diboride structure)", "metal_structure": "fcc", "model": "A clean film on a clean face, at 0 K. It is strained to a common cell with at least six of its atoms to a layer, and never to a smaller one or a multiple of that, even where the two lattices match, so it usually meets the face at many different sites. The work of adhesion is the work to part them, or twice the metal's surface energy if that is less. The contact angle follows from it by the Young–Dupré equation.", "method": "r²SCAN+rVV10 with PAW at 450 eV, in the DFT code. The learned potential PET-MAD searched for the face's reconstruction and the film's placing, and DFT relaxed the lowest that it found, with the ceramic's lower half held and the film's outer layers rigid. There is no dipole correction. Each material's crystal and surface energy, and an insulator's band edges, were calculated once beforehand, and aren't among this design's timed runs.", "check_against_measurements": {"summary": "This method failed its check. On 45 pairs that would react, changes in the work of adhesion were 1.3 J/m² from those of liquid drops, mostly read at second hand, where 0.45 was allowed and predicting none gives 0.94. Under half of the large changes had the right sign. The drops' works were divided by 0.78, for temperature. A real drop lies on the products of its reaction, while this film lies on the unreacted crystal. The angle was not scored, and the height and any barrier are unchecked.", "properties": {}}, "caution": "Some of these results are doubtful; see the notes after them.", "work_of_adhesion_J_per_m2": 3.78, "work_to_part_J_per_m2": 5.78, "work_to_part_before_sides_relax_J_per_m2": 5.86, "work_to_part_by_PET_MAD_J_per_m2": 5.24, "contact_angle_degrees": 0, "metal_surface_energy_J_per_m2": 1.89, "ceramic_surface_energy_mean_of_both_faces_J_per_m2": 4.68, "first_layer_above_highest_ceramic_atom_angstrom": 2.17, "first_layer_to_nearest_ceramic_atom": {"Pd–Ti": {"least_angstrom": 2.37, "mean_angstrom": 2.5}, "Pd–B": {"least_angstrom": 3.67, "mean_angstrom": 3.86}}, "in_the_top_angstrom_of_a_cell_of_the_bare_face": "1 Ti", "area_angstrom2": 55.4, "film_principal_strains": [-0.0313, -0.0313], "angle_as_laid_between_film_shortest_in_plane_bond_and_face_shortest_repeat_degrees": 19.1, "k_mesh": [4, 4, 1], "structure_relaxed_by_PET_MAD": {"cell_angstrom": [[-7.556, 2.618, 0.0], [-6.045, -5.235, 0.0], [0.0, 0.0, 28.123]], "elements": ["Ti", "Ti", "Ti", "Ti", "Ti", "Ti", "Ti", "B", "B", "B", "B", "B", "B", "B", "B", "B", "B", "B", "B", "B", "B", "Ti", "Ti", "Ti", "Ti", "Ti", "Ti", "Ti", "B", "B", "B", "B", "B", "B", "B", "B", "B", "B", "B", "B", "B", "B", "Ti", "Ti", "Ti", "Ti", "Ti", "Ti", "Ti", "B", "B", "B", "B", "B", "B", "B", "B", "B", "B", "B", "B", "B", "B", "Pd", "Pd", "Pd", "Pd", "Pd", "Pd", "Pd", "Pd", "Pd", "Pd", "Pd", "Pd", "Pd", "Pd", "Pd", "Pd", "Pd", "Pd", "Pd", "Pd", "Pd", "Pd", "Pd", "Pd", "Pd", "Pd", "Pd", "Pd", "Pd", "Pd", "Pd", "Pd", "Pd", "Pd", "Pd", "Pd"], "positions_angstrom": [[-10.53, -2.606, 13.442], [-9.053, 0.047, 13.447], [-7.563, -2.658, 13.441], [-6.082, -0.012, 13.445], [-4.538, -2.618, 13.48], [-3.051, 0.03, 13.439], [-7.52, 2.586, 13.448], [-4.539, 0.874, 11.877], [-9.063, -1.738, 11.877], [-7.553, -4.368, 11.878], [-6.049, -1.752, 11.883], [-12.08, -1.744, 11.887], [-3.027, -1.737, 11.886], [-7.555, 0.873, 11.856], [-9.066, -3.49, 11.856], [-7.56, -0.876, 11.879], [-6.04, -3.498, 11.885], [-4.542, -0.873, 11.884], [-10.574, -0.864, 11.888], [-1.513, -0.866, 11.877], [-6.037, 1.744, 11.879], [-10.578, -2.614, 10.262], [-9.069, 0.003, 10.262], [-7.554, -2.618, 10.261], [-6.045, -0.002, 10.261], [-4.533, -2.617, 10.267], [-3.024, -0.0, 10.261], [0.004, 0.002, 10.262], [-4.534, 0.872, 8.652], [-9.068, -1.745, 8.652], [-7.556, -4.363, 8.652], [-6.045, -1.745, 8.652], [-12.09, -1.745, 8.652], [-3.022, -1.745, 8.652], [-7.556, 0.872, 8.652], [-9.068, -3.49, 8.652], [-7.556, -0.872, 8.652], [-6.045, -3.49, 8.652], [-4.534, -0.872, 8.652], [-10.579, -0.872, 8.652], [-1.511, -0.872, 8.652], [-6.045, 1.745, 8.652], [-10.579, -2.618, 6.996], [-9.068, 0.0, 6.996], [-7.556, -2.618, 6.996], [-6.045, 0.0, 6.996], [-4.534, -2.618, 6.996], [-3.022, 0.0, 6.996], [0.0, 0.0, 6.996], [-4.534, 0.872, 5.5], [-9.068, -1.745, 5.5], [-7.556, -4.363, 5.5], [-6.045, -1.745, 5.5], [-12.09, -1.745, 5.5], [-3.022, -1.745, 5.5], [-7.556, 0.872, 5.5], [-9.068, -3.49, 5.5], [-7.556, -0.873, 5.5], [-6.045, -3.49, 5.5], [-4.534, -0.873, 5.5], [-10.579, -0.873, 5.5], [-1.511, -0.873, 5.5], [-6.045, 1.745, 5.5], [-6.961, -1.666, 15.634], [-4.903, 0.009, 15.63], [-9.029, -3.49, 15.578], [-4.483, -2.612, 15.865], [-2.427, -0.943, 15.632], [-6.557, -4.272, 15.642], [-9.57, -0.96, 15.643], [-7.518, 0.874, 15.583], [-11.641, -2.613, 15.646], [-8.513, -2.034, 18.003], [-6.498, -0.271, 18.018], [-10.535, -3.772, 18.001], [-6.019, -2.897, 18.075], [-3.97, -1.142, 18.074], [-8.019, -4.651, 18.002], [-11.032, -1.179, 18.077], [-9.013, 0.573, 18.02], [-13.071, -2.906, 18.023], [-10.031, -2.318, 20.376], [-8.016, -0.573, 20.376], [-6.001, 1.172, 20.376], [-7.512, -3.191, 20.376], [-5.497, -1.446, 20.376], [-3.482, 0.299, 20.376], [-4.993, -4.064, 20.376], [-2.978, -2.318, 20.376], [-0.963, -0.573, 20.376], [-7.008, -1.737, 22.623], [-4.993, 0.008, 22.623], [-9.023, -3.482, 22.623], [-4.489, -2.609, 22.623], [-2.474, -0.864, 22.623], [-6.504, -4.354, 22.623], [-9.527, -0.864, 22.623], [-7.512, 0.881, 22.623], [-11.542, -2.609, 22.623]]}, "structure_relaxed_by_DFT": {"cell_angstrom": [[-7.556, 2.618, 0.0], [-6.045, -5.235, 0.0], [0.0, 0.0, 28.123]], "elements": ["Ti", "Ti", "Ti", "Ti", "Ti", "Ti", "Ti", "B", "B", "B", "B", "B", "B", "B", "B", "B", "B", "B", "B", "B", "B", "Ti", "Ti", "Ti", "Ti", "Ti", "Ti", "Ti", "B", "B", "B", "B", "B", "B", "B", "B", "B", "B", "B", "B", "B", "B", "Ti", "Ti", "Ti", "Ti", "Ti", "Ti", "Ti", "B", "B", "B", "B", "B", "B", "B", "B", "B", "B", "B", "B", "B", "B", "Pd", "Pd", "Pd", "Pd", "Pd", "Pd", "Pd", "Pd", "Pd", "Pd", "Pd", "Pd", "Pd", "Pd", "Pd", "Pd", "Pd", "Pd", "Pd", "Pd", "Pd", "Pd", "Pd", "Pd", "Pd", "Pd", "Pd", "Pd", "Pd", "Pd", "Pd", "Pd", "Pd", "Pd", "Pd", "Pd"], "positions_angstrom": [[-10.545, -2.615, 13.439], [-9.054, 0.031, 13.438], [-7.569, -2.644, 13.436], [-6.074, -0.004, 13.438], [-4.544, -2.618, 13.452], [-3.043, 0.023, 13.436], [-7.54, 2.59, 13.438], [-4.538, 0.872, 11.88], [-9.067, -1.742, 11.881], [-7.556, -4.366, 11.881], [-6.048, -1.748, 11.884], [-12.088, -1.745, 11.889], [-3.026, -1.743, 11.889], [-7.557, 0.873, 11.863], [-9.068, -3.49, 11.862], [-7.558, -0.875, 11.88], [-6.044, -3.494, 11.886], [-4.538, -0.873, 11.886], [-10.578, -0.869, 11.89], [-1.513, -0.87, 11.88], [-6.042, 1.745, 11.882], [-10.58, -2.616, 10.269], [-9.07, -0.0, 10.269], [-7.555, -2.617, 10.268], [-6.045, -0.001, 10.268], [-4.534, -2.618, 10.273], [-3.024, -0.002, 10.269], [0.0, 0.002, 10.269], [-4.534, 0.872, 8.652], [-9.068, -1.745, 8.652], [-7.556, -4.363, 8.652], [-6.045, -1.745, 8.652], [-12.09, -1.745, 8.652], [-3.022, -1.745, 8.652], [-7.556, 0.872, 8.652], [-9.068, -3.49, 8.652], [-7.556, -0.872, 8.652], [-6.045, -3.49, 8.652], [-4.534, -0.872, 8.652], [-10.579, -0.872, 8.652], [-1.511, -0.872, 8.652], [-6.045, 1.745, 8.652], [-10.579, -2.618, 6.996], [-9.068, 0.0, 6.996], [-7.556, -2.618, 6.996], [-6.045, 0.0, 6.996], [-4.534, -2.618, 6.996], [-3.022, 0.0, 6.996], [0.0, 0.0, 6.996], [-4.534, 0.872, 5.5], [-9.068, -1.745, 5.5], [-7.556, -4.363, 5.5], [-6.045, -1.745, 5.5], [-12.09, -1.745, 5.5], [-3.022, -1.745, 5.5], [-7.556, 0.872, 5.5], [-9.068, -3.49, 5.5], [-7.556, -0.873, 5.5], [-6.045, -3.49, 5.5], [-4.534, -0.873, 5.5], [-10.579, -0.873, 5.5], [-1.511, -0.873, 5.5], [-6.045, 1.745, 5.5], [-6.962, -1.681, 15.611], [-4.917, 0.012, 15.615], [-9.018, -3.488, 15.527], [-4.471, -2.608, 15.825], [-2.429, -0.919, 15.615], [-6.534, -4.289, 15.627], [-9.548, -0.937, 15.628], [-7.511, 0.878, 15.55], [-11.606, -2.614, 15.63], [-8.508, -2.038, 17.957], [-6.498, -0.269, 17.978], [-10.537, -3.766, 17.956], [-6.013, -2.896, 18.02], [-3.974, -1.145, 18.023], [-8.024, -4.654, 17.954], [-11.034, -1.175, 18.026], [-9.016, 0.569, 17.978], [-13.076, -2.904, 17.982], [-10.034, -2.321, 20.312], [-8.02, -0.576, 20.312], [-6.004, 1.169, 20.312], [-7.516, -3.194, 20.312], [-5.501, -1.449, 20.312], [-3.486, 0.296, 20.312], [-4.997, -4.066, 20.312], [-2.982, -2.321, 20.312], [-0.967, -0.576, 20.312], [-7.012, -1.74, 22.559], [-4.997, 0.006, 22.559], [-9.027, -3.485, 22.559], [-4.493, -2.612, 22.559], [-2.478, -0.867, 22.559], [-6.508, -4.357, 22.559], [-9.531, -0.867, 22.559], [-7.516, 0.878, 22.559], [-11.546, -2.612, 22.559]]}, "work_of_adhesion_is_capped": "The calculated work to part is larger than the metal's own work of cohesion, so the work of adhesion is the latter. The work to part is the interface's, and a margin of under about 0.1 J/m² doesn't settle which would break first.", "notes_on_the_results": {"known_limit": "The work to part is the strained film's, while the metal's surface energy is the unstrained one. The contact angle, the cap on the work of adhesion and any interface energy therefore mix the two, and may be biased where the strain changes the film's area by over 5%, as it does in this cell. The size of that bias wasn't calculated. ", "warnings": ["By PET-MAD's energies of known phases, these two would react, by 0.11 eV an atom. This is their contact before any new phase has grown."]}, "run_times": ["search of a film's placings with PET-MAD (99 atoms): 30 s on 16 vCPUs (AMD EPYC).", "r²SCAN+rVV10 relaxation of a slab, 5 runs (36 to 99 atoms): 32 to 200 s each on 16 vCPUs (AMD EPYC)."]}